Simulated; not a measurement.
{"formula": "Pb2MgNpO8", "space_group": "Cmmm", "property": "effective masses", "method": {"name": "r²SCAN without spin–orbit coupling or phonons, as the bare bands' conductivity masses, averaged over each edge's carriers at 300 K", "program": "The DFT code and BoltzTraP2 26.3.1"}, "notes": ["A carrier's mass is the harmonic mean over directions.", "The distance to the next band is the least at one k-point, among the states within 0.1 eV of the edge.", "The masses are averaged over magnetic domains.", "The moments are held in their order, which a real crystal may have lost at 300 K. Another order, even of nearly the same energy, can halve or double a heavy mass.", "Values are capped at 50 mₑ. A heavier mass is only rough, and the interpolation's noise can make it far too light.", "In reality an actinide's 5f bands are much changed by spin–orbit coupling and by correlation, which are left out, so the figures for any edge that is made of them are only a rough guide.", "The remaining notes are on the crystal's structure and ground state.", "A partly filled 5f shell has several states in r²SCAN, and a calculation can end in one that is up to 0.1 eV per atom above the lowest, with another gap and another ranking of the magnetic orders.", "The ground state's moments on neptunium are the spins alone, without the orbital moments that spin–orbit coupling brings. The real moments on neptunium, and their order, may be quite different, or they may vanish.", "r²SCAN puts the filled 5f levels of neptunium too high and the empty ones too low, so the real gap may be much wider than r²SCAN's, as it was by 1.5 to 2 eV in our tests of three dioxides.", "With spin–orbit coupling a gap in r²SCAN is usually too narrow, so it needn't be nearer the real one than the gap without.", "r²SCAN can choose the wrong magnetic order, or give one to a crystal that really has none."], "caution": "Some of these results are doubtful; see the notes after them.", "values": {"electron_mass_mₑ": 1.9, "electron_masses_by_direction_mₑ": {"along c": 1.2, "along a": 2.3, "along b": 2.7}, "electron_density_of_states_mass_mₑ": 3.2, "effective_density_of_conduction_states_at_300_K_per_cm3": 1.5e+20, "distance_to_the_next_conduction_band_of_its_spin_eV": 0.01, "hole_mass_mₑ": "over 50", "hole_masses_by_direction_mₑ": {"along a": "over 50", "along b": "over 50", "along c": "over 50"}, "hole_density_of_states_mass_mₑ": 26, "effective_density_of_valence_states_at_300_K_per_cm3": 3.4e+21, "distance_to_the_next_valence_band_of_its_spin_eV": 0.5}, "structure": {"cell": {"a": 7.081, "b": 7.076, "c": 6.492}, "sites": [["Pb", "4k", 0, 0, 0.2419], ["Mg", "2b", 0.5, 0, 0], ["Np", "2c", 0.5, 0, 0.5], ["O", "4g", 0.2023, 0, 0], ["O", "4h", 0.1933, 0, 0.5], ["O", "8n", 0, 0.3161, 0.2632]], "relaxed_in": "r²SCAN", "starting_structure": "a calculated one from the Alexandria database"}, "ground_state": {"method": "r²SCAN", "program": "dft", "energy_above_hull_meV_per_atom": 35, "magnetic_order": "antiferromagnetic"}, "notes_on_the_results": {"notes": ["Holes: 150 mₑ along a, 170 along b and 1000 along c, with a harmonic mean of 230. Their density-of-states mass, with all bands and valleys, is 26.3 mₑ. At the edge's own wavevector, the next band of its spin lies 0.69 eV lower. Among the states within 0.1 eV of the edge, that vertical distance falls to about 0.50 eV.", "HSE06 puts a band edge in another valley, so the masses may differ from these.", "The gap of these bands, 1.43 eV, is well under HSE06's, 2.97, so their edges may be other states than the real ones, or have other shapes.", "The magnetic cell is twice as large as the crystal's primitive cell. That folds the bands, so the next band can be the same one, brought from another wavevector."], "on_the_method": {"known_error": "We have no test on magnets or on bands as narrow as its holes', whose masses depend strongly on the functional, and whose real carriers often hop as small polarons."}}, "run_times": {"this_property": ["r²SCAN single point with band energies, 6 runs (24 atoms, 128 k-points, spin-polarised): from 81 s (bands at 64 k-points) to 3.3 min (bands at 320 k-points) on 16 vCPUs (Intel Xeon), summing to 14 min.", "BoltzTraP2, band interpolation and Boltzmann transport (24 atoms, 8 bands, 621 irreducible k-points): 52 s on 4 vCPUs (AMD EPYC).", "Together these used 3.8 vCPU-hours."]}}